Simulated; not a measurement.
{"film": "amorphous In–Ga–Zn oxide (In:Ga:Zn = 3:1:1)", "defect": "one added H", "method": "Plane-wave PAW DFT in VASP 6.6.1, with the potentials In_d, Ga_d_GW, Zn, O and H, at 450 eV, in a periodic amorphous cell of about 72 metal atoms, made self-consistent at the one k-point (¼, ¼, ¼). Each run begins with a rough one in PBEsol, which in a charged cell gives a BRMIX warning, as it starts from neutral atoms. Every run is a single point at a structure that r²SCAN relaxed in our DFT code, in a cell that a learned potential had quenched. A defect's structure is a minimum from a search about one site. It needn't be the lowest there, nor its charge the stable one. The cell has one defect for about 100 O, and a uniform background cancels any charge. Its O are matched to the perfect film's by the least movement, which also names any vacant site, and a distance from the defect is from the nearest of that site and its H. r²SCAN and LAK are meta-GGAs, and HSE06 is a screened hybrid. A quadrupole coupling, as NMR sees it, is C_Q = eQV_zz/h, where V_zz is the largest principal value in size of the electric field gradient at the nucleus, with the atoms at rest and no spin. η is that tensor's asymmetry, from 0 to 1, and near 1 the sign of C_Q means little. Q is 2.85783 for ²H, −25.58 for ¹⁷O, 772 for ¹¹⁵In, 107 for ⁷¹Ga and 122 for ⁶⁷Zn, in mb (Pyykkö, Mol. Phys. 116, 1328, 2018), the last good to 8%. The cores are frozen, so their polarisation is left out. The atoms described are any H, any hydroxyl's O, the nearest metal to any H on metal and, where electrons are trapped, the nearby metal or pair of metals whose spheres gain most s electrons in r²SCAN. Beside an H, those must also match the metals that hold the electrons in our DFT code. If that leaves no O or no metal, the most changed one is added, which is that within 4 Å whose 1s level the defect moves most, up or down. In, Ga and Zn count as bonded to O within 2.65, 2.35 and 2.5 Å, and to H within 2.45, 2.2 and 2.25, and H to O within 1.3.", "film's_making": "The film is modelled by 8 cubic, periodic and stoichiometric cells of 168 atoms, with no surface and no hydrogen of their own. A learned potential cooled each from a melt, at 10 K/ps from 1,900 to 700 K, at no pressure. r²SCAN relaxed the cells to zero pressure, though a cube keeps a shear stress of about 1 GPa, and aged them: it put a vacancy (neutral, and +2) or a proton at each O, or a hydride beside each metal atom, relaxed, undid that and relaxed again, and kept any form that was over 0.04 eV lower with no O–O or metal–metal bond. A wider search can still find lower ones. A sputtered or ALD film isn't made so, and its structure may differ.", "known_errors": "Against PySCF's r²SCAN with all electrons in 11 small molecules, the gradients at In, Ga and Zn were on average 10 to 12% too small with the usual potentials, and 2 to 4% with semicore ones, which free the next s and p shells. With either they were about 4% too small at O, and 3% too large at H. In four cells of amorphous InGaZnO₄, semicore potentials raised In's by 10%, Ga's by 9% and Zn's by 4%. No value here is corrected for that. In five defects' cells with the usual potentials, a cutoff of 600 eV or four k-points moved an element's in r²SCAN by under 1% on average. No larger cell was tried, and no second code has repeated a film.", "lab_check": "Against seven measured couplings of Zn, Ga and O in crystalline oxides and hydroxides, r²SCAN's median miss was 20%, which misses our bar of 15%, LAK's 20% and HSE06's 18%. r²SCAN's were 20 to 26% too small at three Ga, 43% at the one Zn, and up to 17% too large at three O. With semicore potentials, which we tried afterwards, its median miss was 18%. We found none at In or H, or in a film.", "series": "Quadrupole couplings: added H atoms in amorphous In–Ga–Zn oxide (In:Ga:Zn = 3:1:1)", "cell": {"name": "cell 4, site 144", "atoms_with_no_defect": "In42 Ga14 Zn14 O98", "side_Å": 13.01, "film's_density_g/cm³": 6.27}, "charge": "+1", "hydrogen_is": "a hydroxyl", "atoms_within_4_Å_of_the_defect_or_described_below,_by_their_numbers_in_this_cell,_xyz_in_Å": "H 168: 0.00 0.00 0.00; O 144: 0.00 -0.93 0.37; O 117: 0.39 1.34 -0.89; Zn 57: -0.25 -1.98 -1.31; Zn 65: 2.11 1.23 0.12; In 23: -1.03 -0.94 2.24; Zn 68: 1.28 0.55 -2.45; O 80: -1.29 1.20 2.24; Zn 56: 1.98 -1.16 1.73; O 139: 1.33 -1.39 -2.39; O 125: 3.02 -0.52 0.26; Ga 49: -0.48 2.94 -0.96; O 103: -2.23 -1.73 -1.62; O 97: 1.85 1.96 1.90; O 92: 0.77 -0.69 3.24; Zn 64: 2.91 -1.91 -1.25; O 155: -1.06 -3.18 1.65; Ga 47: -3.51 -1.27 -0.43; O 148: -2.24 3.01 -0.35; O 116: -3.77 0.43 0.38; O 81: 3.20 1.59 -1.54; In 17: 0.10 3.14 2.38", "nuclei": [{"nucleus": "²H of atom 168", "is": "a hydroxyl's H", "neighbours_(and_how_many_O_each_metal_has)": "nearest O at 1.000 and 1.65 Å; its O has Zn at 1.99 Å (4 O), In at 2.13 Å (5 O), Zn at 2.41 Å (5 O)", "C_Q_MHz": {"r²SCAN": 0.193, "LAK": 0.191, "HSE06": 0.193}, "η": {"r²SCAN": 0.04, "LAK": 0.04, "HSE06": 0.04}}, {"nucleus": "¹⁷O of atom 144", "is": "a hydroxyl's O", "neighbours_(and_how_many_O_each_metal_has)": "Zn at 1.99 Å (4 O), In at 2.13 Å (5 O), Zn at 2.41 Å (5 O); H at 1.000 Å", "from_the_defect_Å": 1.0, "in_the_perfect_film": "Zn at 1.96 Å (4 O), Zn at 2.06 Å (5 O), In at 2.08 Å (5 O), Zn at 2.14 Å (4 O)", "moved_from_there_Å": 0.37, "in_the_perfect_film_in_r²SCAN": {"C_Q_MHz": 3.46, "η": 0.24}, "C_Q_MHz": {"r²SCAN": 3.91, "LAK": -4.0, "HSE06": 4.03}, "η": {"r²SCAN": 0.9, "LAK": 0.94, "HSE06": 0.88}}, {"nucleus": "⁶⁷Zn of atom 68", "is": "the most changed metal within 4 Å", "neighbours": "O at 1.87, 1.94, 1.96 and 2.37 Å; nearest metal Zn at 2.79 Å", "from_the_defect_Å": 2.82, "in_the_perfect_film": "O at 1.91, 1.94, 1.96 and 2.12 Å; nearest metal Zn at 2.79 Å", "moved_from_there_Å": 0.17, "in_the_perfect_film_in_r²SCAN": {"C_Q_MHz": 25.1, "η": 0.38}, "C_Q_MHz": {"r²SCAN": 42.2, "LAK": 42.9, "HSE06": 42.6}, "η": {"r²SCAN": 0.37, "LAK": 0.36, "HSE06": 0.39}}], "other_atoms_within_4_Å": {"columns": "the atom (and its neighbours), its distance from the defect in Å, C_Q in MHz in the perfect film in r²SCAN, the same here in r²SCAN, LAK and HSE06, and η here in r²SCAN", "rows": ["O 117 (GaZn2) 1.65 4.88 -3.80 -3.53 -3.98 0.70", "Zn 57 (4 O) 2.38 20.6 22.9 23.2 23.1 0.23", "Zn 65 (4 O) 2.45 26.0 24.8 25.3 25.0 0.35", "In 23 (5 O) 2.64 -169 -149 -148 -159 0.60", "O 80 (In4) 2.85 2.52 2.54 2.46 2.60 0.87", "Zn 56 (5 O) 2.87 17.8 -25.6 -26.1 -26.6 0.99", "O 139 (Zn4) 3.07 -0.81 -0.34 -0.34 -0.37 0.26", "O 125 (InZn3) 3.08 2.26 1.97 1.92 2.02 0.22", "Ga 49 (4 O) 3.13 17.5 15.4 15.5 16.1 0.32", "O 103 (InGaZn) 3.25 4.79 4.31 4.04 4.47 0.81", "O 97 (In2Zn2) 3.29 1.93 -1.71 -1.62 -1.71 0.61", "O 92 (In2Zn2) 3.40 4.26 4.90 4.63 5.09 0.03", "Zn 64 (4 O) 3.70 -14.3 -16.2 -16.4 -16.9 0.14", "O 155 (In4) 3.74 2.79 3.07 2.87 3.22 0.66", "Ga 47 (4 O) 3.75 -24.1 -24.1 -24.1 -25.4 0.88", "O 148 (In2Ga) 3.76 -3.85 -3.86 -3.63 -3.98 0.82", "O 116 (In2Ga2) 3.82 3.61 3.67 3.44 3.82 0.26", "O 81 (InZn3, was In2Zn2) 3.89 -4.78 4.34 4.17 4.48 0.55", "In 17 (6 O) 3.94 165 182 179 193 0.56"]}, "run_times": ["r²SCAN ground state, with core levels and field gradients, in VASP, 2 runs (168 to 169 atoms): 643 to 842 s each on 16 vCPUs (AMD EPYC).", "LAK ground state, with core levels and field gradients, in VASP (169 atoms): 1,127 s on 16 vCPUs (Intel Xeon).", "HSE06 ground state, with core levels and field gradients, in VASP (169 atoms): 3,547 s on 16 vCPUs (Intel Xeon)."]}